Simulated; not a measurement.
{"formula": "CsLiGaI3", "space_group": "P2_1/m", "property": "electric field gradients and quadrupole couplings", "method": {"name": "r²SCAN+rVV10", "program": "dft", "known_error": "In our tests on 74 crystals, 83 quadrupole couplings of various elements lay typically 10% from the measured ones, and within 25% four times in five, though small ones can be far off."}, "notes": ["The gradients are for atoms at rest. Vzz is the tensor's principal value of largest size. A coupling is the size of eQVzz/h, for the isotope's tabulated quadrupole moment Q (Stone, IAEA, INDC(NDS)-0833, 2021). A site's number counts its element's sites in the structure's order.", "Spin–orbit coupling is left out, which can move the gradients at and beside I. In our tests it moved some heavy elements' by next to nothing, and Bi's in Bi₂Se₃ by over half.", "The remaining notes are on the crystal's structure and ground state.", "The gap of a halide in r²SCAN+rVV10 is typically 25 to 35% too narrow, by our tests."], "structure": {"cell": {"a": 10.098, "b": 4.78, "c": 10.742, "beta": 108.05}, "sites": [["Cs", "2e", 0.2083, 0.25, 0.2449], ["Li", "2e", 0.0986, 0.25, 0.6178], ["Ga", "2e", 0.6634, 0.25, 0.1242], ["I", "2e", 0.1046, 0.25, 0.8716], ["I", "2e", 0.5316, 0.25, 0.8234], ["I", "2e", 0.8129, 0.25, 0.47]], "relaxed_in": "r²SCAN+rVV10", "starting_structure": "a calculated one from the Alexandria database"}, "values": {"sites": {"Cs": {"Vzz_1e21_V_per_m2": -2.1, "asymmetry": 0.04, "isotope": "133Cs", "quadrupole_coupling_size_MHz": 0.174, "highest_NQR_line_MHz": 0.037}, "Li": {"Vzz_1e21_V_per_m2": -0.041, "asymmetry": 0.73, "isotope": "7Li", "quadrupole_coupling_size_MHz": 0.04, "highest_NQR_line_MHz": 0.021}, "Ga": {"Vzz_1e21_V_per_m2": -0.97, "asymmetry": 0.51, "isotope": "69Ga", "quadrupole_coupling_size_MHz": 4.02, "highest_NQR_line_MHz": 2.09}, "I1": {"Vzz_1e21_V_per_m2": 2.39, "asymmetry": 0.0, "Vzz_axis": "at 27° to its shortest bond (to Li)", "isotope": "127I", "quadrupole_coupling_size_MHz": 39.8, "highest_NQR_line_MHz": 11.9}, "I2": {"Vzz_1e21_V_per_m2": 6.15, "asymmetry": 0.22, "Vzz_axis": "along c", "isotope": "127I", "quadrupole_coupling_size_MHz": 102, "highest_NQR_line_MHz": 30.4}, "I3": {"Vzz_1e21_V_per_m2": 5.72, "asymmetry": 0.19, "Vzz_axis": "along b", "isotope": "127I", "quadrupole_coupling_size_MHz": 95.1, "highest_NQR_line_MHz": 28.3}}}, "ground_state": {"method": "r²SCAN+rVV10", "program": "dft", "energy_above_hull_meV_per_atom": 96, "magnetic_order": "none"}, "notes_on_the_results": {"notes": ["By Löwdin's projections, I1's p orbital along the axis of Vzz holds 1.81 electrons, and the two across it 1.78 each on average; I2's p orbital along the axis of Vzz holds 1.73 electrons, and the two across it 1.75 each on average; I3's p orbital along the axis of Vzz holds 1.84 electrons, and the two across it 1.85 each on average. These counts move charge from anions to cations, so they compare only between sites with like neighbours, and to about 0.03 electron. In our tests an imbalance of under 0.2 electron followed the gradient poorly."]}, "run_times": {"this_property": ["r²SCAN+rVV10 single point with electric field gradients (12 atoms, 80 k-points): 14 s on 16 vCPUs (Intel Xeon).", "r²SCAN+rVV10 single point (12 atoms, 80 k-points): 27 s on 16 vCPUs (Intel Xeon).", "Together these used 11 vCPU-minutes."]}}